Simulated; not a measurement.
{"formula": "K2GeF6", "space_group": "P-3m1", "property": "point defect", "of": {"defect": "Ga on Ge's site"}, "method": {"name": "HSE06 supercell at one k-point, with the atoms held where r²SCAN left them after a search in PBEsol, and corrected for its size", "program": "VASP 6.6.1, with our DFT code for the band gap and the permittivities, and pydefect 0.10.1 for the correction", "known_error": "Only two deep acceptors' levels were checked, which were 0.06 and 0.13 eV deeper than measured; it binds localised holes less deeply than our study in r²SCAN, by up to 2 eV in the widest gaps."}, "notes": ["Charges from +1 to −1 were calculated, in a supercell of 54 atoms whose images lie 9.7 Å apart. There, at one mean-value k-point, away from Γ, VASP relaxed twelve defect structures with PBEsol, and then, with r²SCAN, the best at each charge that the defect held. A relaxation stops, often at its first step in the second functional, once it is predicted to gain under 4 meV more in the first or 8 meV in the second, and that gain is counted. One that runs out of steps may have up to 50 meV left. The size correction (after Kumagai and Oba) uses a static permittivity of 5.7 to 7.5 by axis.", "No charge more negative than −1 was calculated, so any level at which this Ga takes electrons into its own s shell is missing. Only the nearest neighbours are listed, so longer bonds may be left out.", "The remaining notes are on the crystal's structure and ground state.", "The gap of a halide in r²SCAN is typically 25 to 35% too narrow, by our tests."], "caution": "Some of these results are doubtful; see the notes after them.", "structure": {"cell": {"a": 5.61, "c": 4.614}, "sites": [["K", "2d", "1/3", "2/3", 0.2991], ["Ge", "1a", 0, 0, 0], ["F", "6i", 0.1539, 0.8461, 0.7805]], "relaxed_in": "r²SCAN", "starting_structure": "a measured one from the Crystallography Open Database"}, "values": {"host_band_gap_eV": 8.74, "stable_charges": [0, -1], "further_charges_may_be_stable": true, "transition_levels": [{"charges": "0/-1", "above_valence_band_eV": 1.9, "below_conduction_band_eV": 6.84}]}, "ground_state": {"method": "r²SCAN", "program": "our DFT code", "energy_above_hull_meV_per_atom": 0, "magnetic_order": "none"}, "notes_on_the_results": {"notes": ["VASP then ran HSE06 on two of the defect's structures and on the perfect cell, with the atoms held. Those are the states that were stable in r²SCAN or might become so, and the hybrid hasn't tested any other charge. The valence-band top is the perfect cell's highest level, moved by r²SCAN's step from its k-point to the true top, and the gap of 8.7 eV is HSE06's by our DFT code.", "As the Fermi level rises through the gap, the defect's charge goes from 0 to −1. (0/−1) lies 1.90 eV above the valence-band top and 6.84 eV below the conduction-band bottom. No positive state was found to be stable in the gap (but no starting structure put a second hole into the first one's distortion).", "Counting from the valence-band top, the study from r²SCAN's energies, in the same gap, has (0/−1) at 3.46 eV. That study's energy at a charge of 0 isn't plain r²SCAN's, whose self-interaction tends to spread a carrier. The trapped hole's energy is taken from its orbital, as calculated in the same structure without that carrier.", "At a charge of −1, it has 6 F at 1.90 Å, where Ge had 6 F at 1.81 Å. At a charge of 0, with one unpaired electron and 97% of the atoms' spin on two F, it has 6 F at 1.84 to 1.99 Å, where Ge had 6 F at 1.81 Å.", "At a charge of 0, HSE06 leaves a force of 0.7 eV/Å, net of any in the perfect cell, on an atom, so that state might gain up to some tenths of an eV by relaxing. With self-interaction taken out, the study in r²SCAN traps a hole 3.46 eV from the valence-band top, at a charge of 0. Methods can differ by half an eV or more on such a carrier, even on one structure.", "HSE06 often makes so wide a gap too narrow, by a few tenths of an eV or, in the widest, by over 2 eV, so levels may lie further from one edge or both than is given, and one just inside the true gap may be missed."]}, "run_times": {"this_property": ["Our DFT code, r²SCAN single point (9 atoms, 80 k-points): 5 s on 4 vCPUs (AMD EPYC).", "Our DFT code, HSE06 single point with band energies (9 atoms, 48 k-points, bands at 2 k-points): 18 s on 16 vCPUs (AMD EPYC).", "Our DFT code, r²SCAN single point with band energies (9 atoms, 175 k-points, bands at 4 k-points): 7 s on 4 vCPUs (AMD EPYC).", "Our DFT code, r²SCAN DFPT Γ-point phonons, permittivity and Born charges with their ground state (9 atoms, 80 k-points, further k-points of its own for the field's response): 13 s on 16 vCPUs (AMD EPYC).", "pydefect, finite-size charge corrections, 20 runs: 2 to 3 s each on 4 vCPUs, summing to 44 s.", "Its runs, timed or not, include those on the perfect crystal, and the semilocal search for the defect's structures."]}}